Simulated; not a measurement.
{"molecule": "RhCp(SMe2)", "what": "How (cyclopentadienyl)(dimethyl sulfide)rhodium ionises, takes up an electron and breaks into ions, in the gas", "formula": "C7H11RhS", "ligands": {"Cp": "cyclopentadienyl", "SMe2": "dimethyl sulfide"}, "about": "Each species is calculated as one molecule in vacuum, in its lowest form found. Molecules are chosen to fill series, and some have never been made.", "series": ["The ions of MCp(SMe2), in the gas", "The ions of RhCpL (L neutral), in the gas", "Ions by the loss of Cp from MCp(SMe2), in the gas", "Ions by the loss of Cp from RhCpL (L neutral), in the gas", "Ions by the loss of SMe2 from MCp(SMe2), in the gas", "Ions by the loss of L from RhCpL (L neutral), in the gas"], "method": {"program": "PySCF 2.15.1, with density fitting. Our own code converges most of its orbitals, by direct minimisation, moves the atoms, and does some of its sums in a faster order.", "structures": "Relaxed in ωB97X-D3(BJ) and def2-TZVP (def2-SVP on C and H past 12 atoms), with core potentials beyond Kr, and with diffuse s and p functions for an anion. Differences of its forces gave the harmonic vibrations. Hirshfeld's charges and spins rest on spherical, spin-restricted Hartree–Fock atoms in their ground configurations, with fractional fillings.", "search": "A neutral's shapes, conformers and spins were searched with the learned potential OrbMol-v2, and then with DFT. Each ion was relaxed in its likely spins, first in def2-SVP, from the neutral's structure, from forms that the potential proposed and, with up to 8 atoms, from stretched and bent ones. It's the lowest form that any start reached, even if its bonds changed. Other isomers weren't searched for, and may lie lower. DFT then also relaxed RhCp(SMe2)⁻ and Rh(SMe2)⁻ from the potential's forms with an S–C bond of the dimethyl sulfide broken. No neutral had such a start, so an affinity to one of those forms includes the energy of its change of bonds. Whatever its spin, such a further form is given only if, with the shared terms, it's over 0.05 eV below the first in ωB97M-V, and below it in another functional too, or if the first search gave no form.", "energies": "Differences of single points on those structures, with all electrons and scalar relativity (X2C), in x2c-TZVPPall with diffuse s, p and d functions (on H, x2c-TZVPall with a diffuse s). Each electronic state is the lowest found in ωB97X-D3(BJ), and the other methods start from it. Open shells are unrestricted, and so is a singlet where that was found to lower it. The main method is ωB97M-V, whose VV10 term is added after convergence, and B2GP-PLYP is a double hybrid. Each species has the spin that is lowest in ωB97M-V, unless all three other functionals put another lower. PBE0, and r²SCAN more so, tend to spread a hole or an extra electron too widely, which makes such ions too stable. An anion counts only if it holds its electron, in ωB97M-V and at its own structure, since the energy of one that doesn't depends on the basis.", "shared_terms": "Every method's value includes the same spin–orbit shift, from two-component X2C with Boettger's screening, in a split-valence basis, with 30% exact and 70% non-collinear Slater exchange, whose spin part is scaled where a transition metal's spin would otherwise change. In tests that scaling itself lowered a state by up to 0.14 eV (2% of an ionisation energy), and which states had it isn't recorded. The shift can also miss much of a degenerate level's lowering, which matters most in small radicals of heavy metals. Adiabatic values and thresholds are for 0 K, with the same unscaled zero-point energies. Vertical ones have none. An affinity is positive where the anion lies below the neutral.", "neutrals_whose_search_was_refined_in_PBE0-D3(BJ)_in_dft": ["RhCp(SMe2)", "Cp", "RhCp", "Me2S"]}, "checks_against_measurements": ["On 24 measured vertical ionisation energies of transition metals' compounds (d⁰ and d¹⁰ halides and oxides, metallocenes and two carbonyls), ωB97M-V is off by a mean of 0.22 eV (2.3%), which passes the limit of 5% that was set beforehand, as do its trends. It had no case like this one, so this counts as unchecked.", "On 23 measured adiabatic ionisation energies of transition metals' compounds (small oxides, carbonyls, Cp compounds and three monofluorides), ωB97M-V is off by a mean of 0.22 eV (2.9%), which passes the limit of 5% that was set beforehand, as do its trends. It had no case like this one, so this counts as unchecked.", "On 36 measured adiabatic electron affinities of transition metals' compounds (mostly oxides and carbonyls, with only two halides), ωB97M-V is off by a mean of 0.20 eV (9.8%), which passes the limit of 12% that was set beforehand, as do its trends. It had no case like this one, so this counts as unchecked.", "On 14 measured vertical detachment energies (two thirds of them of metal halides' closed-shell anions), ωB97M-V is off by a mean of 0.13 eV (2.7%), but that is too few to judge. It gave no value for 1 more. Its mean signed error is -2.0%, and its largest is 0.22 eV. Its differences between related molecules are 17% off, and 5 of the 5 that are clearly not zero have the right sign. The other methods' mean errors are PBE0-D3(BJ) 11.1% on 14, r²SCAN-D4 15.0% on 14, B2GP-PLYP-D3(BJ) 5.4% on 14, CCSD(T) 1.2% on 14.", "On 16 measured thresholds of dissociative ionisation (of halomethanes, three hydrides and three carbonyls), ωB97M-V is off by a mean of 0.25 eV (2.1%), which passes the limit of 3% that was set beforehand, as do its trends. It had no case like this one, so this counts as unchecked.", "Vertical affinities and the other thresholds have no check of their own."], "check_of_the_search": "120 of these molecules, of up to 25 atoms, were drawn at random and calculated again from other starts, with twice the search. Of 63 main-group ones, 59 kept their ionisation energies and adiabatic affinity within 0.05 eV (about 0.5% of an ionisation energy), and in 1 a value changed by over 0.2 eV or only one search found the ion. Of 57 with a transition metal, 54 kept their ionisation energies and adiabatic affinity within 0.05 eV (about 0.5% of an ionisation energy), and in none a value changed by over 0.2 eV or only one search found the ion.", "check_in_a_second_code": "Psi4 1.11 repeated ωB97M-V's single points for 56 small molecules drawn at random, from its own first guess and with no search for the electronic state. Of 99 adiabatic ionisation energies and affinities, 88 agree within 0.02 eV (about 0.2% of an ionisation energy, or 1% of an affinity), and 9 differ by over 0.1 eV. In 8 of those Psi4's total energies are the higher, as they would be if it stopped in a higher state. The median difference is 0.3 meV. ", "doubts": ["Some of these results are doubtful; see the notes after them."], "ionisation": {"vertical_ionisation_energy": {"eV": {"ωB97M-V": 6.03, "PBE0-D3(BJ)": 6.01, "r²SCAN-D4": 6.01, "B2GP-PLYP-D3(BJ)": 5.95}, "agreement": "They agree on its sign, and span 0.08 eV (1% of ωB97M-V's).", "of_which_eV": {"spin–orbit": -0.01}}, "adiabatic_ionisation_energy": {"eV": {"ωB97M-V": 5.78, "PBE0-D3(BJ)": 5.75, "r²SCAN-D4": 5.78, "B2GP-PLYP-D3(BJ)": 5.64}, "agreement": "They agree on its sign, and span 0.14 eV (2% of ωB97M-V's).", "of_which_eV": {"zero-point": 0.03, "spin–orbit": 0.0}}, "the_ion's_relaxation_from_the_neutral's_structure_in_ωB97M-V_eV": -0.29, "the_orbital_that_is_emptied_in_ωB97M-V": {"percent_on": {"Rh 4d": 44, "C 2p": 34, "Rh 5s": 12, "S 3p": 6}, "rms_radius_Å": 1.9, "without_that_electron_it_is_a": "doublet"}}, "attachment": {"vertical_electron_affinity": {"eV": {"ωB97M-V": 0.19, "PBE0-D3(BJ)": 0.19, "r²SCAN-D4": 0.33, "B2GP-PLYP-D3(BJ)": -0.2}, "agreement": "They disagree on its sign, and span 0.53 eV (279% of ωB97M-V's).", "of_which_eV": {"spin–orbit": 0.03}}, "adiabatic_electron_affinity": {"the_ion_is": "rearranged", "eV": {"ωB97M-V": 2.24, "PBE0-D3(BJ)": 2.16, "r²SCAN-D4": 2.36, "B2GP-PLYP-D3(BJ)": 2.37}, "agreement": "They agree on its sign, and span 0.21 eV (9% of ωB97M-V's).", "of_which_eV": {"zero-point": 0.12, "spin–orbit": 0.0}}, "anion's_vertical_detachment_energy": {"the_ion_is": "rearranged", "eV": {"ωB97M-V": 1.85, "PBE0-D3(BJ)": 1.69, "r²SCAN-D4": 1.56, "B2GP-PLYP-D3(BJ)": 1.52}, "agreement": "They agree on its sign, and span 0.33 eV (18% of ωB97M-V's).", "of_which_eV": {"spin–orbit": -0.01}}, "the_ion's_relaxation_from_the_neutral's_structure_in_ωB97M-V_eV": -1.96, "the_extra_electron's_orbital_in_the_relaxed_anion_in_ωB97M-V": {"percent_on": {"Rh 4d": 54, "C 2p": 30, "S 3p": 13}, "rms_radius_Å": 1.9, "without_that_electron_it_is_a": "singlet"}, "notes": ["RhCp(SMe2)⁻ has 1 stretched or broken C–S bond (2.99 Å) and 1 new Rh–C contact at a bonding distance (2.07 Å).", "A spectrum is unlikely to show the adiabatic value, since that form is so unlike the neutral, and a barrier may lie between them.", "In ωB97M-V a doublet form of RhCp(SMe2)⁻ with its dimethyl sulfide whole lies 1.63 eV higher at 0 K, and gives an affinity of 0.61 eV."]}, "breaking": {"a_threshold_is": "The least energy that an electron has to bring, for two parts at rest in their lowest forms. An ion can appear later than that, since no barrier or rate of breaking is calculated, and attachment happens only at the molecule's resonances, which aren't calculated either. A negative threshold means that the step gives out energy. To break a bond into neutrals or an ion pair, an electron usually has to excite the molecule first, which can take several eV more than the energy given. Only the breaks that are listed were calculated, and another, such as one within a ligand or the loss of H2 or HX, may need less.", "breaks": [{"parts": [{"species": "Rh(SMe2)", "name": "(dimethyl sulfide)rhodium", "spins": {"Rh(SMe2)": "doublet", "Rh(SMe2)⁺": "triplet", "Rh(SMe2)⁻": "singlet"}, "in_ωB97M-V_eV": {"adiabatic ionisation energy": 6.17, "adiabatic electron affinity, to Rh(SMe2)⁻ (rearranged)": 1.83}, "notes": ["Rh(SMe2)⁻ has 1 stretched or broken C–S bond (3.49 Å) and 1 new Rh–C contact at a bonding distance (1.97 Å).", "From starts with its ligands whole, no low form of Rh(SMe2)⁻ was found that holds its electron."]}, {"species": "Cp", "name": "cyclopentadienyl radical", "spins": {"Cp": "doublet", "Cp⁺": "triplet", "Cp⁻": "singlet"}, "in_ωB97M-V_eV": {"adiabatic ionisation energy": 8.32, "adiabatic electron affinity": 1.78}}], "thresholds": [{"bond dissociation energy at 0 K": "RhCp(SMe2) → Rh(SMe2) + Cp", "eV": {"ωB97M-V": 3.07, "PBE0-D3(BJ)": 3.14, "r²SCAN-D4": 3.25, "B2GP-PLYP-D3(BJ)": 3.22}, "agreement": "They agree on its sign, and span 0.18 eV (6% of ωB97M-V's).", "of_which_eV": {"zero-point": -0.15, "spin–orbit": -0.05}}, {"dissociative ionisation": "e⁻ + RhCp(SMe2) → Rh(SMe2)⁺ + Cp + 2 e⁻", "eV": {"ωB97M-V": 9.24, "PBE0-D3(BJ)": 9.27, "r²SCAN-D4": 9.47, "B2GP-PLYP-D3(BJ)": 9.51}, "agreement": "They agree on its sign, and span 0.27 eV (3% of ωB97M-V's).", "of_which_eV": {"zero-point": -0.14, "spin–orbit": -0.05}, "dissociation_energy_of_RhCp(SMe2)⁺_into_these_in_ωB97M-V_eV": 3.46}, {"dissociative ionisation": "e⁻ + RhCp(SMe2) → Rh(SMe2) + Cp⁺ + 2 e⁻", "eV": {"ωB97M-V": 11.39, "PBE0-D3(BJ)": 11.38, "r²SCAN-D4": 11.45, "B2GP-PLYP-D3(BJ)": 11.41}, "agreement": "They agree on its sign, and span 0.07 eV (1% of ωB97M-V's).", "of_which_eV": {"zero-point": -0.07, "spin–orbit": -0.05}, "dissociation_energy_of_RhCp(SMe2)⁺_into_these_in_ωB97M-V_eV": 5.61}, {"dissociative attachment": "e⁻ + RhCp(SMe2) → Rh(SMe2)⁻ (rearranged) + Cp", "eV": {"ωB97M-V": 1.24, "PBE0-D3(BJ)": 1.22, "r²SCAN-D4": 0.99, "B2GP-PLYP-D3(BJ)": 1.11}, "agreement": "They agree on its sign, and span 0.25 eV (20% of ωB97M-V's).", "of_which_eV": {"zero-point": -0.29, "spin–orbit": 0.0}, "dissociation_energy_of_RhCp(SMe2)⁻_into_these_in_ωB97M-V_eV": 3.48}, {"dissociative attachment": "e⁻ + RhCp(SMe2) → Rh(SMe2) + Cp⁻", "eV": {"ωB97M-V": 1.29, "PBE0-D3(BJ)": 1.41, "r²SCAN-D4": 1.57, "B2GP-PLYP-D3(BJ)": 1.39}, "agreement": "They agree on its sign, and span 0.28 eV (22% of ωB97M-V's).", "of_which_eV": {"zero-point": -0.15, "spin–orbit": -0.05}, "dissociation_energy_of_RhCp(SMe2)⁻_into_these_in_ωB97M-V_eV": 3.52}, {"ion pair": "e⁻ + RhCp(SMe2) → Rh(SMe2)⁺ + Cp⁻ + e⁻", "eV": {"ωB97M-V": 7.46, "PBE0-D3(BJ)": 7.54, "r²SCAN-D4": 7.78, "B2GP-PLYP-D3(BJ)": 7.67}, "agreement": "They agree on its sign, and span 0.32 eV (4% of ωB97M-V's).", "of_which_eV": {"zero-point": -0.14, "spin–orbit": -0.05}}]}, {"parts": [{"species": "RhCp", "name": "(cyclopentadienyl)rhodium", "spins": {"RhCp": "triplet", "RhCp⁺": "doublet", "RhCp⁻": "quartet"}, "in_ωB97M-V_eV": {"adiabatic ionisation energy": 6.57, "adiabatic electron affinity": 0.5}}, {"species": "Me2S", "name": "dimethyl sulfide", "spins": {"Me2S": "singlet", "Me2S⁺": "doublet"}, "in_ωB97M-V_eV": {"adiabatic ionisation energy": 8.57}, "notes": ["No form of Me2S⁻ was found that holds its electron and lies less than 1 eV above Me2S, in ωB97X-D3(BJ) and without zero-point energy."]}], "thresholds": [{"bond dissociation energy at 0 K": "RhCp(SMe2) → RhCp + Me2S", "eV": {"ωB97M-V": 1.21, "PBE0-D3(BJ)": 1.37, "r²SCAN-D4": 1.56, "B2GP-PLYP-D3(BJ)": 1.44}, "agreement": "They agree on its sign, and span 0.35 eV (29% of ωB97M-V's).", "of_which_eV": {"zero-point": -0.06, "spin–orbit": 0.0}}, {"dissociative ionisation": "e⁻ + RhCp(SMe2) → RhCp⁺ + Me2S + 2 e⁻", "eV": {"ωB97M-V": 7.78, "PBE0-D3(BJ)": 7.91, "r²SCAN-D4": 8.04, "B2GP-PLYP-D3(BJ)": 7.87}, "agreement": "They agree on its sign, and span 0.26 eV (3% of ωB97M-V's).", "of_which_eV": {"zero-point": -0.06, "spin–orbit": -0.01}, "dissociation_energy_of_RhCp(SMe2)⁺_into_these_in_ωB97M-V_eV": 2.0}, {"dissociative ionisation": "e⁻ + RhCp(SMe2) → RhCp + Me2S⁺ + 2 e⁻", "eV": {"ωB97M-V": 9.78, "PBE0-D3(BJ)": 9.81, "r²SCAN-D4": 9.94, "B2GP-PLYP-D3(BJ)": 9.96}, "agreement": "They agree on its sign, and span 0.18 eV (2% of ωB97M-V's).", "of_which_eV": {"zero-point": -0.1, "spin–orbit": 0.0}, "dissociation_energy_of_RhCp(SMe2)⁺_into_these_in_ωB97M-V_eV": 4.0}, {"dissociative attachment": "e⁻ + RhCp(SMe2) → RhCp⁻ + Me2S", "eV": {"ωB97M-V": 0.71, "PBE0-D3(BJ)": 0.74, "r²SCAN-D4": 0.77, "B2GP-PLYP-D3(BJ)": 0.82}, "agreement": "They agree on its sign, and span 0.11 eV (15% of ωB97M-V's).", "of_which_eV": {"zero-point": -0.08, "spin–orbit": 0.0}, "dissociation_energy_of_RhCp(SMe2)⁻_into_these_in_ωB97M-V_eV": 2.95}, {"ion pair": "e⁻ + RhCp(SMe2) → RhCp⁻ + Me2S⁺ + e⁻", "eV": {"ωB97M-V": 9.28, "PBE0-D3(BJ)": 9.18, "r²SCAN-D4": 9.15, "B2GP-PLYP-D3(BJ)": 9.34}, "agreement": "They agree on its sign, and span 0.19 eV (2% of ωB97M-V's).", "of_which_eV": {"zero-point": -0.12, "spin–orbit": 0.0}}]}], "notes": ["In ωB97M-V the lowest dissociative ionisation here is e⁻ + RhCp(SMe2) → RhCp⁺ + Me2S + 2 e⁻, at 7.78 eV. It's the lowest in the other methods too.", "In ωB97M-V the lowest dissociative attachment here is e⁻ + RhCp(SMe2) → RhCp⁻ + Me2S, at 0.71 eV. It's the lowest in the other methods too."]}, "structures": [{"species": "RhCp(SMe2)", "spin": "triplet", "⟨S²⟩_in_ωB97M-V": 2.01, "spins_relaxed": ["singlet", "triplet"], "electronic_energies_of_other_low_spins_over_this_one_eV": {"singlet": {"ωB97M-V": 0.09, "PBE0-D3(BJ)": 0.1, "r²SCAN-D4": 0.07, "B2GP-PLYP-D3(BJ)": -0.13}}, "in_ωB97X-D3(BJ)": {"parts": [{"part": "Rh", "count": 1, "Hirshfeld_charge_e": 0.1, "Hirshfeld_spin": 1.53}, {"part": "Cp", "count": 1, "distances_Å": {"Rh–C": [2.235, 2.259, 2.274, 2.315, 2.321]}, "Hirshfeld_charge_e": -0.26, "Hirshfeld_spin": 0.36}, {"part": "SMe2", "count": 1, "distances_Å": {"Rh–S": 2.319}, "Hirshfeld_charge_e": 0.16, "Hirshfeld_spin": 0.11}], "angles_degrees": {"Cp–Rh–S": [142]}, "zero_point_energy_eV": 4.407, "atoms_Å": "Rh 0.000 0.000 0.000; C 1.103 0.445 -1.892; C -0.122 -0.205 -2.247; C -1.201 0.648 -1.870; C -0.647 1.824 -1.280; C 0.773 1.702 -1.295; H 2.108 0.077 -2.099; H -0.214 -1.167 -2.751; H -2.261 0.445 -2.026; H -1.209 2.679 -0.902; H 1.483 2.448 -0.938; C -1.629 -1.904 2.283; S -1.193 -0.185 1.980; C -2.827 0.476 1.637; H -0.695 -2.448 2.476; H -2.125 -2.338 1.404; H -2.282 -1.979 3.166; H -3.476 0.368 2.518; H -2.694 1.540 1.403; H -3.266 -0.030 0.766"}}, {"species": "RhCp(SMe2)⁺", "spin": "doublet", "⟨S²⟩_in_ωB97M-V": 0.76, "spins_relaxed": ["doublet", "quartet"], "starts_relaxed": {"by the learned potential": 32, "by DFT": 4}, "in_ωB97X-D3(BJ)": {"parts": [{"part": "Rh", "count": 1, "Hirshfeld_charge_e": 0.38, "Hirshfeld_spin": 0.7}, {"part": "Cp", "count": 1, "distances_Å": {"Rh–C": [2.132, 2.138, 2.202, 2.238, 2.241]}, "Hirshfeld_charge_e": 0.25, "Hirshfeld_spin": 0.26}, {"part": "SMe2", "count": 1, "distances_Å": {"Rh–S": 2.328}, "Hirshfeld_charge_e": 0.36, "Hirshfeld_spin": 0.04}], "angles_degrees": {"Cp–Rh–S": [131]}, "zero_point_energy_eV": 4.436, "atoms_Å": "Rh 0.000 0.000 0.000; C 1.469 1.551 -0.676; C 0.742 0.981 -1.748; C -0.674 1.298 -1.551; C -0.789 2.063 -0.362; C 0.515 2.129 0.225; H 2.546 1.493 -0.521; H 1.157 0.448 -2.604; H -1.482 1.040 -2.236; H -1.710 2.456 0.068; H 0.756 2.607 1.176; C 0.625 -3.237 -0.241; S -0.613 -2.080 -0.846; C -2.046 -2.593 0.113; H 0.745 -3.162 0.849; H 1.572 -2.998 -0.742; H 0.319 -4.256 -0.515; H -2.308 -3.622 -0.170; H -2.876 -1.925 -0.152; H -1.848 -2.538 1.192"}}, {"species": "RhCp(SMe2)⁻", "spin": "doublet", "⟨S²⟩_in_ωB97M-V": 0.76, "spins_relaxed": ["doublet", "quartet"], "starts_relaxed": {"by the learned potential": 28, "by DFT": 6}, "in_ωB97X-D3(BJ)": {"parts": [{"part": "Rh", "count": 1, "Hirshfeld_charge_e": 0.25, "Hirshfeld_spin": 0.75}, {"part": "Cp", "count": 1, "distances_Å": {"Rh–C": [2.236, 2.244, 2.314, 2.314, 2.326]}, "Hirshfeld_charge_e": -0.48, "Hirshfeld_spin": 0.17}, {"part": "SMe2", "count": 1, "distances_Å": {"Rh–S": 2.289}, "Hirshfeld_charge_e": -0.77, "Hirshfeld_spin": 0.08}], "angles_degrees": {"Cp–Rh–S": [142]}, "zero_point_energy_eV": 4.291, "atoms_Å": "Rh 0.000 0.000 0.000; C 0.252 -1.143 -1.915; C 1.544 -0.926 -1.326; C 1.603 -1.665 -0.107; C 0.339 -2.299 0.079; C -0.483 -2.004 -1.050; H -0.097 -0.733 -2.863; H 2.347 -0.323 -1.750; H 2.447 -1.698 0.582; H 0.055 -2.919 0.930; H -1.509 -2.341 -1.201; C 0.121 1.985 -0.561; S -1.146 0.735 1.840; C -1.519 -0.774 2.776; H 0.559 2.082 -1.573; H 0.760 2.551 0.143; H -0.871 2.472 -0.568; H -2.100 -0.519 3.679; H -2.111 -1.482 2.174; H -0.596 -1.287 3.094"}}], "notes_on_the_results": {"doubts": ["The methods disagree on the spin of RhCp(SMe2): the singlet is lower in B2GP-PLYP-D3(BJ), by up to 0.13 eV. The relaxed RhCp(SMe2) is taken as the triplet in every method.", "The methods disagree on the spin of Rh(SMe2)⁻: the triplet is lower in ωB97M-V, by up to 0.04 eV. The relaxed Rh(SMe2)⁻ is taken as the singlet in every method.", "In the reference determinant of B2GP-PLYP-D3(BJ), RhCp(SMe2)⁻ at the neutral's structure is a mixture of spins (⟨S²⟩ is 1.73, against 0.75 for a pure doublet), which makes B2GP-PLYP-D3(BJ) less sure.", "In B2GP-PLYP-D3(BJ), RhCp(SMe2)⁻ at the neutral's structure slid away from the electronic state that it started in.", "In ωB97M-V the neutral is 0.27 eV lower at the anion's structure than at its own, so it has a lower form."]}, "run_times": ["ωB97X-D3(BJ) relaxations of a neutral species, with its vibrations, and its single points in four functionals and with spin–orbit coupling, and its ions at that structure, its Hartree–Fock orbitals and its dipole in small fields, in PySCF, 2 runs (11 to 20 atoms): 1,481 to 2,387 s each on 8 vCPUs (AMD EPYC).", "search over the ions' shapes, conformers and spins, with the learned potential OrbMol-v2, 5 runs (9 to 20 atoms): 28 to 123 s each on 4 vCPUs (AMD EPYC).", "ωB97X-D3(BJ) relaxations of a cation, with its vibrations, and its single points in four functionals and with spin–orbit coupling, in PySCF, 2 runs (11 to 20 atoms): 581 to 1,951 s each on 8 vCPUs (AMD EPYC).", "ωB97X-D3(BJ) relaxations of an anion, with its vibrations, and its single points in four functionals and with spin–orbit coupling, in PySCF, 3 runs (11 to 20 atoms): 1,202 to 3,650 s each on 8 vCPUs (AMD EPYC, Intel Xeon).", "search over shapes, conformers and spins, with the learned potential OrbMol-v2 (10 atoms): 36 s on 4 vCPUs (Intel Xeon).", "ωB97X-D3(BJ) relaxations of a neutral species, with its vibrations, and its single points in four functionals and with spin–orbit coupling, and its ions at that structure, its Hartree–Fock orbitals and its dipole in small fields, in PySCF, 3 runs (9 to 10 atoms): 157 to 1,701 s each on 4 vCPUs (AMD EPYC).", "ωB97X-D3(BJ) relaxations of a cation, with its vibrations, and its single points in four functionals and with spin–orbit coupling, in PySCF, 3 runs (9 to 10 atoms): 149 to 1,241 s each on 4 vCPUs (AMD EPYC).", "ωB97X-D3(BJ) relaxations of an anion, in PySCF, 2 runs (9 to 10 atoms): 109 to 2,040 s each on 4 vCPUs (AMD EPYC).", "ωB97X-D3(BJ) relaxations of an anion, with its vibrations, and its single points in four functionals and with spin–orbit coupling, in PySCF, 2 runs (10 atoms): 441 to 570 s each on 4 vCPUs (AMD EPYC)."]}